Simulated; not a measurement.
{"formula": "MoSeS", "space_group": "P6_3mc", "property": "Bader charges", "method": {"name": "r²SCAN+rVV10, with Bader's analysis of the density", "program": "our DFT code", "known_error": "In our tests on over 100 crystals, our DFT code's and VASP's mean charges of an element differed by 0.01 e in the median, and by about 0.3 e at most, in perchlorates, where our DFT code's match a calculation with all the electrons."}, "notes": ["A Bader charge is not an oxidation state: in a salt it's usually smaller, and in an alloy it also counts how the atoms share the space.", "Our own script averages the atoms' charges, and gives any maximum of the density on a bond between two like atoms of a non-metal or metalloid to those atoms."], "caution": "The crystal's structure or ground state is in some doubt; see the notes after the results.", "structure": {"cell": {"a": 3.238, "c": 12.733}, "sites": [["Mo", "2b", "1/3", "2/3", 0], ["Se", "2b", "1/3", "2/3", 0.367], ["S", "2b", "1/3", "2/3", 0.6195]], "relaxed_in": "r²SCAN+rVV10", "starting_structure": "a calculated one from the Open Quantum Materials Database"}, "values": {"mean_charges_e": {"Mo": 1.19, "Se": -0.49, "S": -0.7}, "mean_basin_volumes_Å3": {"Mo": 13.1, "Se": 23.2, "S": 21.6}}, "ground_state": {"method": "r²SCAN+rVV10", "program": "our DFT code", "energy_above_hull_meV_per_atom": 6, "magnetic_order": "none"}, "notes_on_the_results": {"notes": ["The remaining notes are on the crystal's structure and ground state.", "At its size, the gap in r²SCAN+rVV10 is typically 20 to 40% too narrow, by our tests, and can be under half the real one."]}, "run_times": {"this_property": ["Our DFT code, r²SCAN+rVV10 single point with Bader charges (6 atoms, 432 k-points): 11 s on 4 vCPUs (AMD EPYC)."]}}